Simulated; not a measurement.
{"formula": "Zr3IrN", "space_group": "Cmcm", "property": "electric field gradients and quadrupole couplings", "method": {"name": "r²SCAN", "program": "dft", "known_error": "These runs use's own PAW data, which differ from the ground state's."}, "notes": ["The gradients are for atoms at rest. Vzz is the tensor's principal value of largest size. A coupling is the size of eQVzz/h, for the isotope's tabulated quadrupole moment Q (Stone, IAEA, INDC(NDS)-0833, 2021). A site's number counts its element's sites in the structure's order.", "Spin–orbit coupling is left out, which can move the gradients at and beside Ir. In our tests it moved some heavy elements' by next to nothing, and Bi's in Bi₂Se₃ by over half."], "caution": "Some of these results are doubtful; see the notes after them.", "structure": {"cell": {"a": 3.302, "b": 11.561, "c": 8.875}, "sites": [["Zr", "4c", 0, 0.0568, 0.25], ["Zr", "8f", 0, 0.3699, 0.0582], ["Ir", "4c", 0, 0.7464, 0.25], ["N", "4a", 0, 0, 0]], "relaxed_in": "r²SCAN", "starting_structure": "a calculated one from the Alexandria database"}, "values": {"sites": {"Zr1": {"Vzz_1e21_V_per_m2": 6.2, "asymmetry": 0.18, "isotope": "91Zr", "quadrupole_coupling_size_MHz": 26.4, "highest_NQR_line_MHz": 7.87}, "Zr2": {"Vzz_1e21_V_per_m2": 5.64, "asymmetry": 0.49, "isotope": "91Zr", "quadrupole_coupling_size_MHz": 24.0, "highest_NQR_line_MHz": 6.9}, "Ir": {"Vzz_1e21_V_per_m2": 35.7, "asymmetry": 0.62, "Vzz_axis": "along a", "isotope": "191Ir", "quadrupole_coupling_size_MHz": 703, "highest_NQR_line_MHz": 373}, "N": {"Vzz_1e21_V_per_m2": -0.59, "asymmetry": 0.04, "isotope": "14N", "quadrupole_coupling_size_MHz": 0.293, "highest_NQR_line_MHz": 0.223}}}, "ground_state": {"method": "r²SCAN", "program": "dft", "energy_above_hull_meV_per_atom": 0, "magnetic_order": "none"}, "notes_on_the_results": {"notes": ["By Löwdin's projections in the DFT code, Ir's d orbitals hold 7.95 electrons, and dxy + dx²−y² − (dxz + dyz)/2 − dz² is +0.02, with z along the axis of Vzz. These counts move charge from anions to cations, so they compare only between sites with like neighbours, and to about 0.03 electron. A positive imbalance makes Vzz more positive, but uneven p orbitals, which aren't counted, often outweigh it.", "The gradient at Ir is less sure than the known error says.", "At Zr1, Zr2 and N, a coarser mesh of k-points may change the gradient by up to a quarter, or by 0.04 × 10²¹ V/m² where it is small."]}, "run_times": {"this_property": ["r²SCAN single point with electric field gradients (10 atoms, 2,430 k-points): 3.6 min on 4 vCPUs (Intel Xeon).", "r²SCAN single point with electric field gradients on a coarser k-mesh as a check (10 atoms, 1,176 k-points): 74 s on 4 vCPUs (Intel Xeon).", "r²SCAN single point (10 atoms, 600 k-points): 34 s on 4 vCPUs (AMD EPYC).", "Together these used 21 vCPU-minutes."]}}